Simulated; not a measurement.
{"formula": "Zr4AlGe7", "space_group": "I-4m2", "property": "optical response and colour of a metal", "method": {"name": "r²SCAN", "program": "dft", "known_error": "In our tests on 21 metals, its reflectance near 633 nm missed the measured one by 4 percentage points in the median, but by 19 to 28 in copper, TiN and AuAl₂, and in an earlier test by 38 in VN."}, "notes": ["The spectrum is that of independent particles, without local fields or spin–orbit coupling. The free electrons' damping isn't calculated, but taken as 0.1 eV. The transitions between bands are smeared by 0.1 eV, and their lifetimes, which would smooth peaks and dips, are left out.", "A reflectance is a flat surface's at normal incidence, and the colour is that of its mirror reflection in daylight. They and ε are means over polarisations. The film is free-standing and has that mean ε, and the sunlight is AM1.5G. The sphere is far smaller than the wavelength, and a value for a range is a mean over photon energy.", "The lowest plasmon is taken as the first energy at which ε₁ rises through zero with an ε₂ under 2, or under 5 if that zero is sharp. The strongest peak of energy loss can lie far higher. Over 8 eV ε₁ often grazes zero, so the plasmon can be many eV wide, and another zero could have counted. Its energy hasn't been tested against measurement."], "structure": {"cell": {"a": 3.802, "c": 30.124}, "sites": [["Zr", "4e", 0, 0, 0.1776], ["Zr", "4f", 0, 0.5, 0.0743], ["Al", "2a", 0, 0, 0], ["Ge", "2b", 0, 0, 0.5], ["Ge", "2c", 0, 0.5, 0.25], ["Ge", "2d", 0, 0.5, 0.75], ["Ge", "4e", 0, 0, 0.347], ["Ge", "4f", 0, 0.5, 0.5925]], "relaxed_in": "r²SCAN", "starting_structure": "a calculated one, made by putting other elements into a structure from the Materials Project or the Crystallography Open Database and relaxing it with the learned potential PET-OMat"}, "values": {"unscreened_plasma_energy_of_free_electrons_eV": 2.71, "least_unscreened_plasma_energy_over_polarisations_eV": 1.83, "polarisation_of_plasmon_and_onset": "across c", "lowest_plasmon_eV": 17.69, "interband_onset_eV": null, "reflectance_percent": {"450 nm": 55, "550 nm": 56, "633 nm": 56, "650 nm": 57}, "permittivity_at_633_nm": {"ε1": 8.0, "ε2": 27}, "interband_ε2": {"0.5 eV": 40, "0.75 eV": 31, "1 eV": 36, "1.25 eV": 34, "1.5 eV": 31, "2 eV": 27, "3 eV": 22, "5 eV": 13}, "colour_CIELAB": {"L*": 79, "a*": 0, "b*": 1, "C*": 1}, "sunlight_absorbed_by_an_opaque_piece_percent": 43, "daylight_through_a_10_nm_film_percent": 16, "width_of_hyperbolic_range_eV": 0.0, "absorption_of_a_small_sphere_in_water_um2_per_um3": {"400 to 700 nm": 9.7, "700 to 1350 nm": 3.3}, "mean_interband_ε2_from_800_to_2500_nm": 34}, "ground_state": {"method": "r²SCAN", "program": "dft", "energy_above_hull_meV_per_atom": 0, "magnetic_order": "none"}, "notes_on_the_results": {"notes": ["The free electrons' plasma energy is 2.71 eV (3.1 across c and 1.8 along c). The plasmon is given for light polarised across c, where the crystal conducts best. That polarisation's ε₁ first rises through zero at 0.60 eV, but with an ε₂ of 42 that is too damped to count as a plasmon. The lowest zero that is sharp, or has little loss, is the plasmon at 17.69 eV.", "For light polarised across c, the ε₂ of the transitions between bands is already over 1 at 0.3 eV, the lowest energy that is looked at, so no onset is given. A clear window, in which it stays under 1 just above the plasmon, is looked for only where the plasmon lies under 5 eV.", "The absorption of a small sphere of it in water has no strong, clear peak between 0.5 and 5 eV, but rises to 40 μm² per μm³ by 5 eV. The sphere's plasmon needs ε₁ near −3.5 and a small ε₂.", "From 2.69 eV to 3.57 eV, ε₁ is negative for one polarisation and positive for another, and that is the widest of several such stretches. But to count as hyperbolic it has to be larger in size than ε₂ in both, and no such range is 0.05 eV wide. Within that stretch it comes nearest at 2.87 eV, where ε is 3.5 + 22i across c and −4.5 + 27i along c."]}, "run_times": {"this_property": ["r²SCAN single point with independent-particle optics (12 atoms, 256 k-points, 128-point k-mesh for the optics, 159 bands, k·p interpolation between the k-points): 1.7 min on 4 vCPUs (AMD EPYC)."]}}